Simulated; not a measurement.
{"formula": "Ba3GeO", "space_group": "Pnma", "property": "effective masses", "method": {"name": "r²SCAN+rVV10 without spin–orbit coupling or phonons, as the bare bands' conductivity masses, averaged over each edge's carriers at 300 K", "program": "The DFT code and BoltzTraP2 26.3.1", "known_error": "In our tests against HSE06 with spin–orbit coupling, r²SCAN's mean masses were 8% off for the electrons of 12 semiconductors and 13% off for the holes of nine, which were mostly too light."}, "notes": ["A carrier's mass is the harmonic mean over directions.", "The distance to the next band is the least at one k-point, among the states within 0.1 eV of the edge.", "Coordinates of k are in the reciprocal axes of the conventional cell."], "caution": "The crystal's structure or ground state is in some doubt; see the notes after the results.", "values": {"electron_mass_mₑ": 0.48, "electron_masses_by_direction_mₑ": {"along b": 0.26, "along a": 0.59, "along c": 1.2}, "electron_density_of_states_mass_mₑ": 0.52, "effective_density_of_conduction_states_at_300_K_per_cm3": 9.3e+18, "conduction_bottom_at": "Γ", "distance_to_the_next_conduction_band_eV": 0.1, "hole_mass_mₑ": 0.64, "hole_masses_by_direction_mₑ": {"along c": 0.48, "along a": 0.76, "along b": 0.77}, "hole_density_of_states_mass_mₑ": 1.8, "effective_density_of_valence_states_at_300_K_per_cm3": 6e+19, "valence_top_at": "near k = (0, 0.1, 0)", "distance_to_the_next_valence_band_eV": 0.0}, "structure": {"cell": {"a": 7.582, "b": 10.701, "c": 7.513}, "sites": [["Ba", "4c", 0.0147, 0.25, 0.0733], ["Ba", "8d", 0.2171, 0.0381, 0.7162], ["Ge", "4c", 0.4706, 0.25, 0.9903], ["O", "4a", 0, 0, 0]], "relaxed_in": "r²SCAN+rVV10", "starting_structure": "a calculated one from the Materials Project"}, "ground_state": {"method": "r²SCAN+rVV10", "program": "dft", "energy_above_hull_meV_per_atom": 0, "magnetic_order": "none"}, "notes_on_the_results": {"notes": ["The remaining notes are on the crystal's structure and ground state.", "In r²SCAN+rVV10, a gap as narrow as this crystal's is often half the real one, or less."]}, "run_times": {"this_property": ["r²SCAN+rVV10 single point with band energies, 6 runs (20 atoms, 36 k-points): from 18 s (bands at 26 k-points) to 88 s (bands at 320 k-points) on 16 vCPUs, summing to 6.2 min.", "r²SCAN+rVV10 single point with band energies (20 atoms, 36 k-points, bands at 1 k-point): 1.8 min on 4 vCPUs (Intel Xeon).", "BoltzTraP2, band interpolation and Boltzmann transport (20 atoms, 9 bands, 637 irreducible k-points): 8 s on 4 vCPUs (Intel Xeon).", "Together these used 1.8 vCPU-hours."]}}